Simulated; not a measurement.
{"material": "ZnO with Li on 25% of the cation sites and Al on 25% of the cation sites, stress-free", "series": ["ZnO with 12 Li on cation sites and 12 X on cation sites, in a cell of 48 formula units, stress-free: the element X changes", "ZnO with n Li on cation sites and n Al on cation sites, in a cell of 48 formula units, stress-free: the number n changes"], "method": "Plane-wave PAW DFT in our DFT code, with static nuclei, in a neutral periodic cell of 48 formula units, Zn24Li12Al12O48. Structures were searched with the learned potential PET-MAD, which also proposed the steps, and relaxed on r²SCAN+rVV10's forces at the k-point (¼, ¼, ¼). Values in r²SCAN, PBEsol and LDA are each relaxed again in that functional, on its own lattice, and HSE06's are single points on the r²SCAN+rVV10 structures. Energies, gaps and charges are taken on four k-points that include Γ, after a search for lower electronic states, which also tries spin in the main method, and in the others if the gap is narrow. A gap is between the last filled and the first empty level there, a defect's included. The smooth cutoff is centred at 570 eV, or 510 eV in HSE06. The cell's size and c/a are free, and it keeps its hexagonal or cubic shape. The cations are in one fixed quasi-random arrangement. Coordinations are Hoppe's effective ones, with their weighted bond lengths. The layered structure is the wurtzite's own cell, relaxed with each column's mean buckling held at zero, so it needn't be a minimum. Rock salt and zinc blende have a quasi-random arrangement of their own. Two cells' levels are lined up by the mean electrostatic potential at their O atoms. There is no vibrational, surface or interface energy.", "known_errors": ["The checks against measurements give mean differences, for r²SCAN+rVV10 unless another method is named. Our marks were set beforehand. A value's is in brackets, and changes between compositions or stresses have to be within 50% of their size, with 80% going the right way.", "The lattice constant a, against AlScN and GaScN films: 0.8% off on 13 values (mark 1%); the changes are 31% off; 9 of 9 go the right way. This met our marks.", "The ratio c/a, against AlScN, AlBN, GaScN and ZnMgO films: 0.9% off on 20 values (mark 1.5%); the changes are 33% off; 12 of 12 go the right way. This met our marks.", "The HSE06 gap, against AlScN, AlBN, AlYN and ZnMgO films: 12% off on 13 values (mark 10%); the changes are 39% off; 7 of 8 go the right way. This missed our marks.", "The dopant's share past which rock salt is lower than wurtzite, against where it first appears in films: 33% off on 4 values (mark 25%). This missed our marks. It's 49% against 35 to 40% in AlScN, 37% against 58% in ZnMgO, and 19% against 30% in AlCrN.", "Other dopants weren't checked, nor the effects of vacancies or strain.", "VASP's r²SCAN+rVV10 differs by 1% on 7 energies (of 339 meV per formula unit on average).", "In undoped crystals, on 33 energies (of 350 meV per formula unit on average), the differences from the RPA are 3% for r²SCAN+rVV10, 5% for r²SCAN, 9% for PBEsol, 6% for LDA and 4% for HSE06.", "A doped cell's stress-free phases are searched twice, the second time harder. So a lower form may remain.", "Another quasi-random arrangement of the dopants changed 36 energies between phases by 5% on average, and 27 meV per formula unit at most."], "energy_over_the_wurtzite_phase_meV_per_formula_unit": {"layered hexagonal (held flat)": {"r²SCAN+rVV10": 55.1, "r²SCAN": 64.0, "PBEsol": 54.5, "LDA": 47.3, "HSE06": 69.6, "methods_agree_on_the_sign": "yes"}, "rock salt": {"r²SCAN+rVV10": -26.0, "r²SCAN": 15.7, "PBEsol": -1.3, "LDA": -29.1, "HSE06": 47.6, "methods_agree_on_the_sign": "no"}, "zinc blende": {"r²SCAN+rVV10": 11.1, "r²SCAN": 11.0, "PBEsol": 8.3, "LDA": 7.7, "HSE06": 13.9, "methods_agree_on_the_sign": "yes"}}, "lowest_of_these": {"r²SCAN+rVV10": "rock salt", "r²SCAN": "wurtzite", "PBEsol": "rock salt or wurtzite (within 2 meV)", "LDA": "rock salt", "HSE06": "wurtzite"}, "changes": {"from": "ZnO, stress-free", "the layered hexagonal (held flat) phase's energy over the wurtzite phase's, in meV per formula unit": {"r²SCAN+rVV10": -52.5, "r²SCAN": -54.8, "PBEsol": -67.2, "LDA": -77.1, "HSE06": -61.6, "methods_agree_on_the_sign": "yes"}, "the rock salt phase's energy over the wurtzite phase's, in meV per formula unit": {"r²SCAN+rVV10": -177.7, "r²SCAN": -190.2, "PBEsol": -225.5, "LDA": -245.8, "HSE06": -215.8, "methods_agree_on_the_sign": "yes"}, "the zinc blende phase's energy over the wurtzite phase's, in meV per formula unit": {"r²SCAN+rVV10": -6.3, "r²SCAN": -7.0, "PBEsol": -5.7, "LDA": -5.5, "HSE06": -9.0, "methods_agree_on_the_sign": "yes"}, "the wurtzite phase's gap, in eV": {"r²SCAN+rVV10": 0.44, "r²SCAN": 0.41, "PBEsol": 0.43, "LDA": 0.46, "HSE06": 0.21, "methods_agree_on_the_sign": "yes"}, "the wurtzite phase's last filled and first empty levels, in eV": {"HSE06": [0.45, 0.67]}}, "phases": {"wurtzite": {"search": "PET-MAD relaxed 51 starts, of which 51 kept this phase, and r²SCAN+rVV10 refined 2.", "r²SCAN+rVV10": {"a_A": 3.157, "c_A": 5.032, "c_over_a": 1.594, "mean_u": 0.3804, "least_and_most_buckling_of_a_column_A": [0.5, 0.75], "volume_per_cation_site_A3": 21.71, "by_element": {"Zn": {"coordination": 3.8, "bond_A": 1.953, "bader_charge_e": 1.28}, "Li": {"coordination": 3.8, "bond_A": 1.94, "bader_charge_e": 0.89}, "Al": {"coordination": 3.8, "bond_A": 1.774, "bader_charge_e": 2.56}, "O": {"coordination": 3.6, "bond_A": 1.885, "bader_charge_e": -1.5}}}, "r²SCAN": {"a_A": 3.168, "c_A": 5.049}, "PBEsol": {"a_A": 3.166, "c_A": 5.051}, "LDA": {"a_A": 3.123, "c_A": 4.989}, "gap_eV": {"r²SCAN+rVV10": 1.65, "r²SCAN": 1.67, "PBEsol": 1.15, "LDA": 1.27, "HSE06": 2.78}}, "layered hexagonal (held flat)": {"r²SCAN+rVV10": {"a_A": 3.377, "c_A": 4.2, "c_over_a": 1.244, "mean_u": 0.5, "least_and_most_buckling_of_a_column_A": [0.0, 0.0], "volume_per_cation_site_A3": 20.74, "by_element": {"Zn": {"coordination": 4.4, "bond_A": 2.011, "bader_charge_e": 1.31}, "Li": {"coordination": 4.2, "bond_A": 2.007, "bader_charge_e": 0.89}, "Al": {"coordination": 4.3, "bond_A": 1.832, "bader_charge_e": 2.58}, "O": {"coordination": 4.1, "bond_A": 1.943, "bader_charge_e": -1.52}}}, "r²SCAN": {"a_A": 3.388, "c_A": 4.209}, "PBEsol": {"a_A": 3.388, "c_A": 4.214}, "LDA": {"a_A": 3.346, "c_A": 4.163}, "gap_eV": {"r²SCAN+rVV10": 1.41, "r²SCAN": 1.45, "PBEsol": 0.94, "LDA": 1.02, "HSE06": 2.59}, "last_filled_and_first_empty_levels'_shifts_from_the_wurtzite_phase_eV": {"HSE06": [0.31, 0.11]}}, "rock salt": {"search": "PET-MAD relaxed 51 starts, of which 51 kept this phase, and r²SCAN+rVV10 refined 2.", "r²SCAN+rVV10": {"a_A": 4.143, "volume_per_cation_site_A3": 17.78, "by_element": {"Zn": {"coordination": 5.7, "bond_A": 2.091, "bader_charge_e": 1.33}, "Al": {"coordination": 5.6, "bond_A": 1.92, "bader_charge_e": 2.58}, "Li": {"coordination": 5.5, "bond_A": 2.104, "bader_charge_e": 0.9}, "O": {"coordination": 5.3, "bond_A": 2.034, "bader_charge_e": -1.54}}}, "r²SCAN": {"a_A": 4.155}, "PBEsol": {"a_A": 4.156}, "LDA": {"a_A": 4.106}, "gap_eV": {"r²SCAN+rVV10": 2.93, "r²SCAN": 2.93, "PBEsol": 2.21, "LDA": 2.45, "HSE06": 4.17}, "last_filled_and_first_empty_levels'_shifts_from_the_wurtzite_phase_eV": {"HSE06": [-0.47, 0.91]}}, "zinc blende": {"search": "PET-MAD relaxed 51 starts, of which 51 kept this phase, and r²SCAN+rVV10 refined 2.", "r²SCAN+rVV10": {"a_A": 4.43, "volume_per_cation_site_A3": 21.74, "by_element": {"Zn": {"coordination": 3.7, "bond_A": 1.951, "bader_charge_e": 1.27}, "Al": {"coordination": 3.9, "bond_A": 1.777, "bader_charge_e": 2.56}, "Li": {"coordination": 3.7, "bond_A": 1.925, "bader_charge_e": 0.89}, "O": {"coordination": 3.6, "bond_A": 1.881, "bader_charge_e": -1.5}}}, "r²SCAN": {"a_A": 4.445}, "PBEsol": {"a_A": 4.444}, "LDA": {"a_A": 4.386}, "gap_eV": {"r²SCAN+rVV10": 1.83, "r²SCAN": 1.87, "PBEsol": 1.32, "LDA": 1.44, "HSE06": 2.98}, "last_filled_and_first_empty_levels'_shifts_from_the_wurtzite_phase_eV": {"HSE06": [-0.22, -0.03]}}}, "r²SCAN+rVV10_structure_of_the_wurtzite_phase": {"cell_A": [[9.47, 0.0, 0.0], [0.0, 10.935, 0.0], [0.0, 0.0, 10.064]], "fractional_positions": {"Zn": "0.0081 0.9923 0.0008; 0.1752 0.2504 0.0020; 0.0122 0.9985 0.4917; 0.1742 0.2468 0.4922; 0.0165 0.1595 0.7426; 0.1812 0.4185 0.7529; 0.9969 0.6744 0.2452; 0.0073 0.4967 0.5076; 0.0100 0.6745 0.7577; 0.3050 0.1508 0.2352; 0.4837 0.4089 0.2427; 0.4840 0.2404 0.5145; 0.4925 0.9397 0.2460; 0.4831 0.9246 0.7586; 0.8393 0.2420 0.9985; 0.6603 0.0021 0.5020; 0.8376 0.2433 0.5003; 0.6602 0.1661 0.7535; 0.8357 0.4122 0.7537; 0.6605 0.4959 0.9921; 0.8366 0.9253 0.2452; 0.6614 0.4901 0.5140; 0.8357 0.7538 0.5042; 0.6625 0.6713 0.7574", "Li": "0.0095 0.1629 0.2470; 0.1702 0.4166 0.2496; 0.1657 0.9212 0.2472; 0.1765 0.9183 0.7452; 0.3304 0.9972 0.9862; 0.3269 0.0003 0.5025; 0.3362 0.1645 0.7494; 0.4954 0.4185 0.7568; 0.3330 0.4987 0.0030; 0.3356 0.6685 0.7493; 0.6672 0.9976 0.9963; 0.8270 0.7592 0.0013", "Al": "0.0066 0.5008 0.0055; 0.1756 0.7504 0.9999; 0.1652 0.7559 0.5047; 0.4981 0.2479 0.9943; 0.4967 0.7505 0.9991; 0.3321 0.6639 0.2436; 0.3336 0.4983 0.5049; 0.4991 0.7549 0.5008; 0.6654 0.1710 0.2461; 0.8334 0.4190 0.2498; 0.6642 0.6649 0.2505; 0.8367 0.9207 0.7566", "O": "0.0025 0.9987 0.1904; 0.1601 0.2610 0.1914; 0.0017 0.1668 0.4359; 0.1813 0.4315 0.4409; 0.9876 0.9898 0.6888; 0.1713 0.2565 0.6850; 0.0049 0.1654 0.9376; 0.1569 0.4285 0.9473; 0.9816 0.4987 0.1840; 0.1799 0.7368 0.1817; 0.0134 0.6723 0.4420; 0.1697 0.8979 0.4355; 0.9996 0.5056 0.6976; 0.1720 0.7435 0.6744; 0.0201 0.6593 0.9601; 0.1639 0.8941 0.9359; 0.3255 0.9885 0.1744; 0.5141 0.2454 0.1782; 0.3372 0.1620 0.4246; 0.4870 0.4279 0.4391; 0.3330 0.0041 0.6847; 0.5054 0.2587 0.6957; 0.3473 0.1726 0.9461; 0.4970 0.4054 0.9585; 0.3324 0.5137 0.1989; 0.5000 0.7293 0.1876; 0.3357 0.6705 0.4331; 0.5039 0.9003 0.4344; 0.3388 0.5091 0.6750; 0.5029 0.7493 0.6717; 0.3370 0.6776 0.9562; 0.5075 0.8993 0.9492; 0.6677 0.0184 0.1944; 0.8113 0.2661 0.1988; 0.6621 0.1714 0.4234; 0.8344 0.4241 0.4266; 0.6791 0.9922 0.6959; 0.8357 0.2469 0.6918; 0.6585 0.1751 0.9499; 0.8479 0.4273 0.9540; 0.6779 0.5071 0.2062; 0.8137 0.7441 0.2000; 0.6474 0.6705 0.4295; 0.8288 0.9164 0.4403; 0.6716 0.5045 0.7003; 0.8346 0.7620 0.6995; 0.6504 0.6692 0.9539; 0.8335 0.9165 0.9286"}}, "run_times": ["one phase's search with PET-MAD, and its r²SCAN+rVV10 relaxations in our DFT code, 6 runs (96 atoms): 79 to 192 s each on 8 vCPUs (AMD EPYC, AMD EPYC 9755).", "one route's r²SCAN+rVV10 relaxations and elastic bands in our DFT code, with starts and steps from PET-MAD (96 atoms): 686 s on 8 vCPUs (AMD EPYC 9755).", "r²SCAN+rVV10 single points in our DFT code, with a search for lower electronic states and Bader charges (96 atoms): 635 s on 8 vCPUs (AMD EPYC 9755).", "the phases, bands and saddle relaxed again in r²SCAN, in our DFT code, with steps from PET-MAD (96 atoms): 526 s on 8 vCPUs (AMD EPYC 9755).", "r²SCAN single points in our DFT code, with a search for lower electronic states (96 atoms): 160 s on 8 vCPUs (AMD EPYC 9755).", "the phases, bands and saddle relaxed again in PBEsol, in our DFT code, with steps from PET-MAD (96 atoms): 352 s on 8 vCPUs (AMD EPYC 9755).", "PBEsol single points in our DFT code, with a search for lower electronic states (96 atoms): 127 s on 8 vCPUs (AMD EPYC 9755).", "the phases, bands and saddle relaxed again in LDA, in our DFT code, with steps from PET-MAD (96 atoms): 699 s on 8 vCPUs (AMD EPYC 9755).", "LDA single points in our DFT code, with a search for lower electronic states (96 atoms): 103 s on 8 vCPUs (AMD EPYC 9755).", "HSE06 single points in our DFT code, with a search for lower electronic states (96 atoms): 35 s on one H100."]}